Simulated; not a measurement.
{"what": "the O 1s and Hf 4f XPS lines at a defect", "defect": "interstitial H", "place": "4.3 Å into the amorphous HfO₂ from interface 1, monolayer MoS₂ under amorphous HfO₂", "stack": "amorphous HfO₂ on monolayer MoS₂", "series": ["XPS lines: interstitial H in a stack of amorphous HfO₂ on monolayer MoS₂, by its depth at interface 1, monolayer MoS₂ under amorphous HfO₂"], "model": "The clean cell has 198 atoms and is 12.7 × 11.0 Å in the plane. It repeats 6 Å of monolayer MoS₂ and 13 Å of amorphous HfO₂, with no vacuum. The periodic stack alternates unstrained monolayer MoS₂ with amorphous HfO₂, whose outermost O atoms are 11 Å apart, across van der Waals gaps. One S atom has a weak bond of 2.9 Å to an exposed Hf. The oxide's faces have 2.9 hydroxyl groups per nm². The oxide was melted and quenched alone, between flat walls, on the learned potential NEP89, and then annealed on the learned potential PET-MAD, while a restraint kept the film from polarising along the normal. This one was chosen from 8 that r²SCAN+rVV10 relaxed, by their energies, gaps, built-in fields and odd coordinations. r²SCAN+rVV10 aged it by keeping whichever of 252 local disturbances lowered it without ordering the glass further, and relaxed its atoms and its period. It is one model of many possible local structures.", "method": "XPS binding energies by ΔSCF in VASP 6.6.1, with plane waves to 420 eV and PAW potentials, in the screened hybrid HSE06, the meta-GGA r²SCAN and the GGA PBEsol, each self-consistent. A binding energy is the total energy with one core electron taken from one atom, less the ground state's, with the atoms held. The valence electrons relax about the hole. The hole is spherical and has no spin, and the other core electrons are frozen, so there are no multiplets, spin–orbit splittings, satellites or widths. The structures were relaxed beforehand in our DFT code's HSE06 with D3(BJ). The runs have the one k-point (¼, ¼, ¼). The electron leaves the cell, and the hole's periodic images are removed by this study's own solution of Komsa and Pasquarello's model, with the layers' calculated optical permittivities. That leaves a lone hole at its nearest interface, with the thick layer on each side going on for ever, and with any layer of under 8.5 Å between them as it is. No layer has free carriers. That model has 0.9 Å of vacuum on each side of the monolayer, which best fitted the calculated potential about holes in such stacks. The defect has the lowest form that a search found near its site, from starts that were built by rule or proposed by learned potentials. It's named as it was built, and its bonds show what it became. Only a few of the added and near atoms have a hole. Most near ones were picked for a bond to an added atom or for the largest change of their potential in our DFT code, so they aren't typical. Each charge has the spin that a search for lower electronic states found in our DFT code, and keeps it with the hole. Of the charges that stayed at the defect, those given are up to three that HSE06 has lowest as the Fermi level crosses the gap of monolayer MoS₂, with the one at its top, and the neutral one of a bare O vacancy. None under −4 was tried, and those over +4 only for some impurities and added protons. The defect's own images are removed by that model too, with static permittivities, and its cell is lined up with the clean stack at the far atoms. The PAW files are H, Hf_sv_GW, Mo_sv, O and S_GW. VASP's warning from BRMIX comes once, as a charged cell's run starts from neutral atoms' densities, and is harmless there. Where mixing didn't settle, a run went on by direct minimisation, and any error from FEXCP is that first try's.", "known_errors": "Against measurements, this study's HSE06 values (r²SCAN's at metals) were off on average by 0.32 eV (28.4%) in 55 shifts of atoms at interfaces or defects (with the right sign in 50 of the 51 of 0.3 eV or more), 0.33 eV (12.1%) in 16 shifts between layers (with the right sign in 16 of the 16 of 0.3 eV or more) and 0.42 eV (42% of a typical shift of 1 eV) in 38 lines counted from another element's or from a metal's Fermi level. Our marks are 25% with nine right signs in ten for each of the first two groups, and 0.5 eV for the third. By those, the first misses. Without GeO₂'s values, whose miss led us to change Ge's PAW file, the first group was 0.29 eV (26.6%) off, and the first misses. 49 more measured values have no calculated one. A measured peak's assignment to a bonding is itself often inferred, and some were measured on another shell, as Ga's and Ge's 3d. Of the shifts in the first two groups, O's 12 were 0.50 eV (32.1%) off. As a test of the frozen core, HSE06's shifts between gas molecules were set against all-electron ΔSCF in PySCF: O 1s was, on average over 15 shifts, 0.02 eV (1%) off; Hf 4f was, on average over 3 shifts, 0.29 eV (21%) too large. In r²SCAN, a cell of twice the area moved six shifts in three clean stacks by up to 0.04 eV (4% of a shift of 1 eV), and a 4 × 4 mesh of k-points by up to 0.01. A shift between two layers includes this model's interface dipole. Its error can only be judged from the band offsets, which have the functional's own error too. Over this study's defects the size checks average 0.02, 0.03 and 0.07 eV at charges 0, ±1 and ±2 (about 9, 3 and 6% of the initial-state changes), though far-reaching forms have none. At ±3 and ±4, where few have one, the correction for the defect's images averages 0.4 eV (25%). No higher charge has one, so those are the least sure. ", "conventions": "A shift is positive where the binding energy is higher, and counts from a layer's mean line in the clean stack: O 1s and Hf 4f from that of the amorphous HfO₂. A mean line is that of the layer's regular inner atoms, with their mean initial state and the mean screening of up to three of them. A shift's initial-state part is that of the core's Kohn–Sham level in the ground state, and its final-state part is the rest, which comes from how the hole is screened. Each binding energy is calculated as a difference from the same line in a gas, and put on an absolute scale by the measured O 1s at 539.9 eV in H₂O (as given in Huang, J. Chem. Theory Comput., 20, 7990, 2024). A shift uses no measured value. The valence edge of monolayer MoS₂ is the lone sheet's, at the layer's middle in the clean stack, in each functional's own bands, and a crystal's includes spin–orbit coupling. Its distance from this cell's last filled level is our DFT code's, with r²SCAN's for PBEsol. A measurement from the Fermi level is higher by that level's height over the edge. An IAO charge is an atom's charge in our DFT code's intrinsic atomic orbitals, in HSE06, without the hole. Atoms keep their numbers in the clean stack. A depth counts from the plane that divides two layers, which an interface's own atoms can lie on either side of. Interface 1 is monolayer MoS₂ under amorphous HfO₂. Interface 2 is monolayer MoS₂ over amorphous HfO₂. Added atoms follow the last. A change is an atom's binding energy with the defect, less its own in the clean stack. Places in Å count from the defect's centre, with z across the layers. A size check is what a cell of twice the area, relaxed again, would add to a line's initial-state part, going by the potential at that atom in our DFT code's HSE06. The values don't include it.", "mean_lines_of_the_clean_stack": [{"line": "Hf 4f", "layer": "amorphous HfO₂", "inner_atoms": 26, "of_which_a_hole_counts_in_the_mean": 3, "shift_eV": "the zero", "Hf 4f binding energy from the valence edge of monolayer MoS₂, less that of gaseous HfF₄ from the vacuum, eV": {"HSE06": -10.77, "r²SCAN": -10.34, "PBEsol": -10.14}, "standard_deviation_of_their_initial_state_shifts_in_PBEsol_eV": 0.25, "slope_of_the_layer's_initial_state_shifts_along_z_in_PBEsol_eV_per_nm": 0.07, "part of the line that is screening by the other layers, in the continuum model, eV": 0.0}, {"line": "O 1s", "layer": "amorphous HfO₂", "inner_atoms": 63, "of_which_a_hole_counts_in_the_mean": 3, "shift_eV": "the zero", "O 1s binding energy from the valence edge of monolayer MoS₂, eV": {"HSE06": 528.33, "r²SCAN": 528.68, "PBEsol": 529.02}, "standard_deviation_of_their_initial_state_shifts_in_PBEsol_eV": 0.26, "slope_of_the_layer's_initial_state_shifts_along_z_in_PBEsol_eV_per_nm": 0.07, "part of the line that is screening by the other layers, in the continuum model, eV": 0.0}], "the_same_atoms_in_the_clean_stack": [{"atom": "O143", "place": "3.7 Å into the amorphous HfO₂ from interface 1", "bonds_angstrom": {"Hf67": 2.073, "Hf74": 2.095, "Hf75": 2.14}, "bond_angles_degrees": [95, 106, 149], "iao_charge": -0.79, "O 1s shift, eV": {"HSE06": -0.57, "r²SCAN": -0.55, "PBEsol": -0.52}, "parts_of_PBEsol's_shift_eV": {"initial_state": -0.45, "final_state": -0.07}}, {"atom": "Hf67", "place": "5.5 Å into the amorphous HfO₂ from interface 1", "bonds_angstrom": {"O175": 2.051, "O113": 2.069, "O143": 2.073, "O132": 2.119, "O174": 2.156, "O144": 2.218, "O182": 2.509}, "iao_charge": 1.52, "Hf 4f shift, eV": {"HSE06": -0.06, "r²SCAN": -0.06, "PBEsol": -0.06}, "parts_of_PBEsol's_shift_eV": {"initial_state": -0.02, "final_state": -0.04}}, {"atom": "O132", "place": "4.4 Å into the amorphous HfO₂ from interface 1", "bonds_angstrom": {"Hf56": 1.956, "Hf67": 2.119, "Hf59": 2.158}, "bond_angles_degrees": [101, 111, 127], "iao_charge": -0.74, "O 1s shift, eV": {"HSE06": -0.08, "r²SCAN": -0.07, "PBEsol": -0.08}, "parts_of_PBEsol's_shift_eV": {"initial_state": -0.1, "final_state": 0.02}}], "with_the_defect": [{"charge": "+1", "net_spin_moment_mu_B": 0, "Fermi levels at which our DFT code's HSE06 has it lowest of the charges that stayed at the defect, in eV over the valence edge of monolayer MoS₂ where that layer comes nearest, in a gap of 2.12 eV": [0.0, 2.12], "place": "3.7 Å into the amorphous HfO₂ from interface 1", "new_bonds_angstrom": {"Hf67–H199": 2.27, "O143–H199": 1.01}, "atoms_with_a_hole": [{"atom": "O143", "which": "bonded to the added H", "place": "3.7 Å into the amorphous HfO₂ from interface 1", "bonds_angstrom": {"H199": 1.013, "Hf74": 2.227, "Hf75": 2.229, "Hf67": 2.277}, "iao_charge": -0.79, "O 1s shift, eV": {"HSE06": 1.22, "r²SCAN": 1.21, "PBEsol": 1.09}, "parts_of_PBEsol's_shift_eV": {"initial_state": 0.65, "final_state": 0.44}, "change_eV": {"HSE06": 1.79, "r²SCAN": 1.76, "PBEsol": 1.61}, "parts_of_PBEsol's_change_eV": {"initial_state": 1.1, "final_state": 0.51}, "size_check_eV": 0.03}, {"atom": "Hf67", "which": "bonded to the added H", "place": "5.7 Å into the amorphous HfO₂ from interface 1", "bonds_angstrom": {"O175": 2.007, "O113": 2.066, "O174": 2.105, "O182": 2.199, "O132": 2.228, "O144": 2.235, "H199": 2.267, "O143": 2.277}, "iao_charge": 1.54, "Hf 4f shift, eV": {"HSE06": 0.41, "r²SCAN": 0.39, "PBEsol": 0.36}, "parts_of_PBEsol's_shift_eV": {"initial_state": 0.39, "final_state": -0.03}, "change_eV": {"HSE06": 0.47, "r²SCAN": 0.45, "PBEsol": 0.41}, "parts_of_PBEsol's_change_eV": {"initial_state": 0.41, "final_state": 0.0}, "size_check_eV": 0.03}, {"atom": "O132", "which": "1.4 Å from the defect's centre", "place": "4.5 Å into the amorphous HfO₂ from interface 1", "bonds_angstrom": {"Hf56": 1.98, "Hf59": 2.174, "Hf67": 2.228}, "bond_angles_degrees": [102, 111, 126], "iao_charge": -0.78, "O 1s shift, eV": {"HSE06": 0.5, "r²SCAN": 0.5, "PBEsol": 0.46}, "parts_of_PBEsol's_shift_eV": {"initial_state": 0.35, "final_state": 0.11}, "change_eV": {"HSE06": 0.58, "r²SCAN": 0.57, "PBEsol": 0.54}, "parts_of_PBEsol's_change_eV": {"initial_state": 0.45, "final_state": 0.09}, "size_check_eV": 0.03}], "near_atoms_angstrom": {"H199": [0.0, 0.0, 0.0], "O143": [0.86, 0.53, -0.05], "O132": [-1.15, -0.33, 0.74], "Hf67": [-0.06, 1.2, 1.92], "O99": [-1.24, 1.44, -1.52], "Hf75": [1.59, -0.73, -1.74], "Hf74": [0.51, 2.31, -1.36], "O128": [-0.16, -0.96, -2.59], "Hf59": [-2.66, 0.87, -0.26], "O166": [1.54, -2.39, -0.65], "O144": [0.02, 2.97, 0.56], "O113": [-1.98, 1.83, 1.49], "Hf56": [-1.94, -2.01, 1.43], "O139": [2.05, 1.25, -2.22], "O174": [1.98, 1.72, 2.06], "O126": [-1.77, -2.81, -0.48], "O95": [3.37, -0.32, -0.34]}, "PBEsol's initial-state changes of the near atoms' lines, with no hole, eV": {"O143 1s": 1.1, "O132 1s": 0.45, "Hf67 4f": 0.41, "O99 1s": 0.25, "Hf75 4f": 0.2, "Hf74 4f": 0.43, "O128 1s": 0.25, "Hf59 4f": 0.18, "O166 1s": 0.14, "O144 1s": 0.19, "O113 1s": 0.16, "Hf56 4f": 0.2, "O139 1s": 0.34, "O174 1s": 0.25, "O126 1s": 0.13, "O95 1s": 0.18}}], "agreement_of_the_functionals_on_the_changes": {"margin": 0.1, "all methods": {"on_each_atom's_sign": {"agree": 3, "disagree": 0}, "on_each_pair's_order": {"agree": 3, "disagree": 0}}, "r²SCAN against HSE06": {"on_each_atom's_sign": {"agree": 3, "disagree": 0}, "on_each_pair's_order": {"agree": 3, "disagree": 0}, "mean_difference": -0.02, "mean_absolute_difference_as_percent_of_the_mean_size": 2.1, "mean_absolute_difference_in_changes_between_atoms_as_percent_of_their_mean_size": 1.5}, "PBEsol against HSE06": {"on_each_atom's_sign": {"agree": 3, "disagree": 0}, "on_each_pair's_order": {"agree": 3, "disagree": 0}, "mean_difference": -0.0933, "mean_absolute_difference_as_percent_of_the_mean_size": 9.9, "mean_absolute_difference_in_changes_between_atoms_as_percent_of_their_mean_size": 10.6}}, "median minutes for one hole on 32 CPUs, with each functional starting from the last one's orbitals": {"PBEsol": 3.5, "r²SCAN": 4.8, "HSE06": 31.5}, "run_times": ["single points of the ground state in VASP, in PBEsol, then r²SCAN, then HSE06, 2 runs (198 to 199 atoms): 2,369 to 3,165 s each on 32 vCPUs (AMD EPYC).", "single points with a core hole in VASP, in PBEsol, then r²SCAN, then HSE06, 12 runs (198 to 199 atoms): 1,979 to 3,762 s each on 32 vCPUs (AMD EPYC, Intel Xeon)."]}